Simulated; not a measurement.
{"formula": "NiRh4ZnIn2", "space_group": "P4/mmm", "property": "electric field gradients and quadrupole couplings", "method": {"name": "r²SCAN", "program": "our DFT code", "known_error": "In our tests on 74 crystals, none a known magnet or with a U, 83 quadrupole couplings lay typically 10% from the measured ones, but small ones can be far off, and in four salts with nearly degenerate d orbitals Fe's Mössbauer splittings were mostly 1.6 to 3 times too large."}, "notes": ["The gradients are for atoms at rest. Vzz is the tensor's principal value of largest size. A coupling is the size of eQVzz/h, for the isotope's tabulated quadrupole moment Q (Stone, IAEA, INDC(NDS)-0833, 2021). A site's number counts its element's sites in the structure's order.", "Spin–orbit coupling is left out, which can move the gradients at and beside In. In our tests it moved some heavy elements' by next to nothing, and Bi's in Bi₂Se₃ by over half.", "The gradient at Ni is less sure than the known error says. In our repeats of gradients over 0.3 × 10²¹ V/m² that passed our other checks, our DFT code's and VASP's sizes differed by over a quarter at 17 of 48 sites of Ni and 12 of 44 of Ir, against 4% of all others.", "The gradients are those of the magnetic state, whose order, uneven filling of the orbitals or slight distortion can give a site a gradient or an asymmetry that the structure's symmetry forbids. Where it makes a site's atoms differ, the largest is given. An NQR line leaves out the hyperfine field of that order, which would split it.", "The remaining notes are on the crystal's structure and ground state.", "r²SCAN can give a metal moments that are too large, or that the real one lacks, and can choose the wrong order."], "caution": "Some of these results are doubtful; see the notes after them.", "structure": {"cell": {"a": 4.368, "c": 6.172}, "sites": [["Ni", "1a", 0, 0, 0], ["Rh", "4i", 0, 0.5, 0.247], ["Zn", "1d", 0.5, 0.5, 0.5], ["In", "1b", 0, 0, 0.5], ["In", "1c", 0.5, 0.5, 0]], "relaxed_in": "r²SCAN", "starting_structure": "a calculated one from the Open Quantum Materials Database"}, "values": {"sites": {"Ni": {"Vzz_1e21_V_per_m2": 2.05, "asymmetry": 0.0, "isotope": "61Ni", "quadrupole_coupling_size_MHz": 8.02, "highest_NQR_line_MHz": 4.01}, "Rh": {"Vzz_1e21_V_per_m2": 1.43, "asymmetry": 0.47}, "Zn": {"Vzz_1e21_V_per_m2": -0.08, "asymmetry": 0.0, "isotope": "67Zn", "quadrupole_coupling_size_MHz": 0.224, "highest_NQR_line_MHz": 0.067}, "In1": {"Vzz_1e21_V_per_m2": -1.04, "asymmetry": 0.0, "Vzz_axis": "along c", "isotope": "115In", "quadrupole_coupling_size_MHz": 19.4, "highest_NQR_line_MHz": 3.23}, "In2": {"Vzz_1e21_V_per_m2": 1.1, "asymmetry": 0.0, "Vzz_axis": "along c", "isotope": "115In", "quadrupole_coupling_size_MHz": 20.5, "highest_NQR_line_MHz": 3.42}}}, "ground_state": {"method": "r²SCAN", "program": "our DFT code", "energy_above_hull_meV_per_atom": 40, "magnetic_order": "ferromagnetic"}, "notes_on_the_results": {"notes": ["By Löwdin's projections, In1's p orbital along the axis of Vzz holds 0.80 electrons, and the two across it 0.81 each on average; In2's p orbital along the axis of Vzz holds 0.80 electrons, and the two across it 0.78 each on average. These counts move charge from anions to cations, so they compare only between sites with like neighbours, and to about 0.03 electron. In our tests an imbalance of under 0.2 electron followed the gradient poorly.", "At Ni, Rh and Zn, a coarser mesh of k-points may change the gradient by up to a quarter, or by 0.04 × 10²¹ V/m² where it is small."]}, "run_times": {"this_property": ["Our DFT code, r²SCAN single point with electric field gradients, 2 runs (8 atoms, spin-polarised): 32 s (1,694 k-points) and 59 s (3,380 k-points) on 16 vCPUs (AMD EPYC).", "Our DFT code, r²SCAN single point (8 atoms, 784 k-points, spin-polarised): 80 s on 4 vCPUs (AMD EPYC).", "Together these used 30 vCPU-minutes."]}}